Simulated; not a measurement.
{"formula": "BiAlO3", "space_group": "R3c", "property": "refractive index and optical absorption", "method": {"name": "r²SCAN with spin–orbit coupling, by independent particles, with the shift that would give HSE06's gap without the coupling, and without excitons, local fields or phonons", "program": "dft", "known_error": "In our tests it missed 15 measured gaps of compounds of Tl, Pb or Bi by 0.4 eV on average, mostly too low, and eight refractive indices were 4% too high."}, "notes": ["Each transition is smeared by 0.1 eV, which limits how well an onset is placed.", "The remaining notes are on the crystal's structure and ground state.", "The measured crystal that matches it was made under high pressure, and may be only metastable at normal pressure.", "A real form can lie above another if it is made at high pressure or temperature. DFT can also misrank two forms, as r²SCAN puts rutile above anatase, and hcp Co above bcc.", "With spin–orbit coupling a gap in r²SCAN is usually too narrow, so it needn't be nearer the real one than the gap without."], "caution": "The crystal's structure or ground state is in some doubt; see the notes after the results.", "values": {"refractive_index_at_long_wavelengths": 2.35, "electronic_permittivity": 5.52, "refractive_index_at_589_nm": 2.45, "refractive_index_at_589_nm_by_polarisation": {"across c": 2.48, "along c": 2.39}, "birefringence_at_long_wavelengths": 0.066, "birefringence_at_589_nm": 0.089, "abbe_number": 18, "onset_of_direct_absorption_at_1_per_μm_eV": 3.71, "onset_above_band_gap_eV": 0.0, "onset_of_direct_absorption_at_10_per_μm_eV": 3.96, "direct_absorption_at_589_nm_per_μm": 0, "efficiency_of_an_ideal_solar_cell_0.5_μm_thick_by_direct_absorption_percent": 0.5}, "structure": {"cell": {"a": 5.373, "c": 13.357}, "sites": [["Bi", "6a", 0, 0, 0], ["Al", "6a", 0, 0, 0.2241], ["O", "18b", 0.1353, 0.3445, 0.295]], "relaxed_in": "r²SCAN", "starting_structure": "a measured one from the Crystallography Open Database"}, "ground_state": {"method": "r²SCAN", "program": "dft", "energy_above_hull_meV_per_atom": 53, "magnetic_order": "none"}, "notes_on_the_results": {"notes": ["Every transition is moved up by 0.61 eV, which without the coupling would make the least direct gap 4.14 eV, as in HSE06. The coupling narrows r²SCAN's least direct gap by 0.43 eV, to 3.10 eV, which the shift makes 3.71 eV. It narrows r²SCAN's band gap by 0.43 eV, and the same change turns the 4.14 eV in HSE06 into 3.71 eV.", "Up to 11 eV, the mean ε₂, smoothed, has peaks of 6.7 at 4.8 eV, 8.0 at 5.6 eV and 7.1 at 7.9 eV.", "Without the coupling, by the same functional and shift, absorption would reach 1 per μm at 4.14 eV, which is at its band gap of 4.14 eV; the index at 589 nm would be 2.36; the Abbe number would be 23.4; a film's efficiency would be 0.0%.", "The remaining notes are on the crystal's structure and ground state.", "Another structure of this formula, one built by analogy with a form of BiGaO₃, in space group Pcca, lies 7 meV per atom below the crystal.", "Without spin–orbit coupling, a wide gap in r²SCAN of an oxide of Bi is typically within about 10% of the measured edge of absorption."]}, "run_times": {"this_property": ["r²SCAN single point (10 atoms, 108 k-points): 2 s on 4 vCPUs (AMD EPYC).", "HSE06 single point with band energies (10 atoms, 4×4×4 k-mesh, bands at 1 k-point): 19 s on 16 vCPUs (Intel Xeon).", "r²SCAN+SOC single point with band energies (10 atoms, 108 k-points, with a search for the band edges): 55 s on 16 vCPUs (AMD EPYC).", "r²SCAN+SOC single point with independent-particle optics (10 atoms, 6×6×6 k-mesh, 18×18×18 k-mesh for the optics, 54 empty bands): 14 min on 16 vCPUs (AMD EPYC).", "r²SCAN single point with independent-particle optics (10 atoms, 6×6×6 k-mesh, 18×18×18 k-mesh for the optics, 27 empty bands): 74 s on 16 vCPUs (Intel Xeon).", "r²SCAN single point with independent-particle optics (10 atoms, 196 k-points, 27 empty bands): 87 s on 4 vCPUs (AMD EPYC).", "Together these used 4.4 vCPU-hours."]}}